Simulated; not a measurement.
{"formula": "C10H8Cl2Cu2N2", "space_group": "P2_1/c", "property": "band gap under pressure", "method": {"name": "r²SCAN+rVV10, from cells of slightly less and more volume with the shape and atoms relaxed, at 0 K", "program": "dft", "known_error": "In our tests of r²SCAN on nine mostly stiff crystals without moments, the gap's dE/d ln V was on average 1.0 eV from the measured one and its dE/dP 7 meV per GPa, though a soft crystal's error per GPa can be many times that."}, "notes": ["Its molecules, chains or layers are only weakly bound to one another, so the modulus, and any slope per GPa, is rough.", "The remaining notes are on the crystal's structure and ground state.", "r²SCAN binds monovalent Cu in halides too weakly against divalent Cu and the metal, by 0.3 to 0.5 eV for each Cu atom in our tests against measurement. So it makes the real CuCl, CuBr and CuI unstable, and halides with less Cu too stable.", "r²SCAN+rVV10 puts Cu's and Ag's filled d levels too high, so such a compound's gap is typically 0.6 to 1.1 eV too narrow, and can close."], "caution": "Some of these results are doubtful; see the notes after them.", "values": {"gap_slope_with_pressure_meV_per_GPa": 41.8, "gap_slope_with_log_volume_eV": -0.78, "least_direct_gap_slope_with_log_volume_eV": -0.51, "hydrostatic_bulk_modulus_GPa": 18.7}, "structure": {"cell": {"a": 3.661, "b": 12.656, "c": 11.197, "beta": 91.35}, "sites": [["N", "4e", 0.1197, 0.2223, 0.472], ["H", "4e", 0.139, 0.7358, 0.193], ["H", "4e", 0.2306, 0.5731, 0.6822], ["H", "4e", 0.2847, 0.0829, 0.1689], ["H", "4e", 0.3591, 0.2261, 0.6404], ["Cu", "4e", 0.2076, 0.0731, 0.4489], ["C", "4e", 0.0228, 0.0575, 0.9946], ["C", "4e", 0.0453, 0.7203, 0.6149], ["C", "4e", 0.0965, 0.6125, 0.6076], ["C", "4e", 0.1862, 0.1181, 0.0861], ["C", "4e", 0.2299, 0.2256, 0.0713], ["Cl", "4e", 0.3137, 0.4995, 0.15]], "relaxed_in": "r²SCAN+rVV10", "starting_structure": "a measured one from the Crystallography Open Database"}, "ground_state": {"method": "r²SCAN+rVV10", "program": "dft", "energy_above_hull_meV_per_atom": 248, "band_gap_eV": 0.87, "magnetic_order": "none"}, "notes_on_the_results": {"notes": ["With 2% less and more volume (steps of 0.02 in ln V), and the shape and atoms relaxed, the pressure changes by +0.40 and −0.35 GPa, which is a bulk modulus of 18.7 GPa. Each 1% of volume changes a by 0.35%, b by 0.15% and c by 0.50%, and the angles too.", "The r²SCAN+rVV10 gap changes by +17 meV when squeezed and by −14 meV when stretched, so dE/d ln V is −0.78 eV and dE/dP is 41.8 meV per GPa.", "The least direct gap changes by +11 meV when squeezed and by −10 meV when stretched, so its dE/d ln V is −0.51 eV and its dE/dP is 27.4 meV per GPa.", "A slope of under 1 eV in the volume is within the method's error, so even its sign is unsure."]}, "run_times": {"this_property": ["r²SCAN+rVV10 relaxation in a fixed cell, 9 runs (48 atoms, 90 k-points): from 11 s (1 step) to 92 s (6 steps) on 16 vCPUs, summing to 9.7 min.", "r²SCAN+rVV10 single point with band energies, 3 runs (48 atoms, 48 k-points, bands at 30 k-points): 19 to 28 s each on 16 vCPUs (Intel Xeon), summing to 67 s.", "Together these used 2.9 vCPU-hours."]}}